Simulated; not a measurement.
{"formula": "SrAl2S4", "space_group": "Fddd", "property": "point defect", "of": {"defect": "S on Al's site", "site": ["Al", "32h", 0.1219, 0.2627, 0.7504]}, "method": {"name": "r²SCAN supercell at one k-point, searched from several starting structures in PBEsol, corrected for its size, and set against HSE06's band edges", "program": "VASP 6.6.1, with our DFT code for the band edges and the permittivity, and pydefect 0.10.1 for the correction", "known_error": "This sort of defect wasn't checked systematically, but donors' levels deeper than 0.1 eV were 0.4 eV from measured ones on average, and anion vacancies' 0.6 eV; formation energies were 0.5 eV off for Schottky and Frenkel pairs, nearly all in halides, and a like calculation of neutral oxygen vacancies was 0.8 eV off."}, "notes": ["The remaining notes are on the crystal's structure and ground state.", "The gap in r²SCAN is typically 20 to 30% too narrow, by our tests."], "caution": "Some of these results are doubtful; see the notes after them.", "structure": {"origin_choice": 2, "cell": {"a": 12.174, "b": 20.55, "c": 21.04}, "sites": [["Sr", "8a", 0.125, 0.125, 0.125], ["Sr", "8b", 0.125, 0.125, 0.625], ["Sr", "16g", 0.125, 0.125, 0.3736], ["Al", "32h", 0.084, 0.303, 0.2499], ["Al", "32h", 0.1219, 0.2627, 0.7504], ["S", "32h", 0.0007, 0, 0.9189], ["S", "32h", 0.0009, 0.2503, 0.6693], ["S", "32h", 0.0097, 0.3459, 0.4992], ["S", "32h", 0.014, 0.0747, 0.7507]], "relaxed_in": "r²SCAN", "starting_structure": "a calculated one from the Materials Project"}, "values": {"host_band_gap_eV": 4.81, "stable_charges": null, "transition_levels": null, "formation_energy_with_fermi_level_at_valence_band_top_eV": {"+2": null}, "formation_energy_with_fermi_level_in_mid_gap_eV": null, "growth_for_these_energies": {"favours_the_defect": "most", "chemical_potentials_from_elements_at_0_K_eV": {"S": 0.0, "Al": -3.49}, "in_equilibrium_with": ["elemental S", "solid SrS from the Materials Project"]}, "opposite_growth": {"chemical_potentials_from_elements_at_0_K_eV": {"S": -2.33, "Al": 0.0}, "in_equilibrium_with": ["elemental Al", "solid SrS from the Materials Project"], "adds_to_formation_energy_eV": 5.82}}, "ground_state": {"method": "r²SCAN", "program": "our DFT code", "energy_above_hull_meV_per_atom": 0, "magnetic_order": "none"}, "notes_on_the_results": {"notes": ["Charges from +3 to −3 were calculated, in a supercell of 56 atoms whose images lie 11.9 Å apart. There, at one mean-value k-point, away from Γ, VASP relaxed 31 defect structures with PBEsol, and then, with r²SCAN, the best at each charge that the defect held. A relaxation stops, often at its first step in the second functional, once it is predicted to gain under 4 meV more in the first or 8 meV in the second, and that gain is counted. One that runs out of steps may have up to 50 meV left. The size correction (after Kumagai and Oba) uses a static permittivity of 7.4 to 8.2 by axis. Of two sites it is on the one that is lowest at a charge of +3, by 0.07 eV in PBEsol. Its other charges were started only there, and on another site its levels may differ.", "Aligned by the mean electrostatic potential, HSE06's valence-band top lies 0.44 eV below r²SCAN's, and its conduction-band bottom 0.21 eV above r²SCAN's, whose gap is 4.16 eV with the supercell's settings. Unless it is said below, a deep level stays put while those edges move, so its depth changes by that edge's shift.", "The charges' crossing (+1/−1) lies 1.81 eV above the valence-band top.", "At a charge of +3, it has 4 S at 2.03 to 2.11 Å, where Al had 4 S at 2.24 to 2.27 Å. At a charge of +1, it has 3 S at 2.12 to 2.28 Å, where Al had 4 S at 2.24 to 2.27 Å (of which 1 S is now 2.66 Å away). At a charge of −1, it has 2 S at 2.13 Å, where Al had 4 S at 2.24 to 2.27 Å (of which 2 S are now 2.75 to 3.51 Å away), and lies 0.7 Å off the site, and 2 S atoms have moved 0.7 to 0.8 Å away from the defect's site. At a charge of −3, it has 1 S at 2.08 Å and 1 Al at 2.27 Å, where Al had 4 S at 2.24 to 2.27 Å (of which 3 S are now 3.47 to 4.27 Å away), and lies 1.9 Å off the site, and one S atom has moved 1.1 Å off its site. At a charge of 0 the defect has the localised hole. It is shared by two S, which close from 3.51 to 2.80 Å and hold 43% and 39% of its orbital.", "The following capture's numbers are only for information, and aren't settled, since the energy of one of its two charges isn't. At a charge of 0 the defect can capture an electron from the conduction-band bottom, which frees 2.53 eV. The atoms then move, by 5.6 amu^½ Å in mass-weighted distance, and give 0.95 eV to phonons, so the emission peaks at 1.58 eV. Of that relaxation, 0.25 eV is the correction for the cell's size, mostly for the ions' polarisation beyond it. The motion and its forces are only those within the cell. By the forces that set off that motion, the phonons' mean energy is 31 meV, and so the Huang–Rhys factor is 30. That makes the band 0.40 eV wide at half its height in the cold, and 0.55 eV at 300 K. The two states' parabolas cross 0.66 eV up, which is the classical barrier to capture without light. Any error in HSE06's gap passes into these energies.", "These further numbers aren't settled. A state at a charge of +2 isn't counted, since this method can't put a further, loosely held hole on the same footing as the trapped first one. If it is counted, then by r²SCAN's own states, at +3, +2, +1, 0, −1, −2 and −3, without the trapped one, (+3/+2) lies 0.48 eV inside the valence band, and (+2/+1) lies 0.61 eV above the valence-band top.", "At a charge of +3, but for the move of the valence-band top to HSE06's, holes are bound hardly more deeply than in the perfect crystal, if at all, and may lie on the host. So that charge isn't counted. Whether a charge more positive than +2 is stable isn't known, since that turns on an energy that this method can't give. Whether a charge more negative than +2 is stable isn't known, since that turns on an energy that this method can't give.", "These numbers aren't settled, and are only for information. The charges that came out stable are +3, +1, 0, −1 and −3. With the Fermi level at the valence-band top, the formation energy came out at 0.54 eV at a charge of +3, 5.10 eV or less at +2, 0.67 eV at +1, 2.02 eV at 0, 4.30 eV at −1, 7.63 eV at −2 and 10.68 eV at −3. A bound isn't a run's energy, but that of the next charge with a weakly bound carrier added. A localised carrier's energy is from an orbital of the distorted cell without it, and moves with its band edge from r²SCAN to HSE06. Counted from the valence-band top, the runs put the level (+3/+1) at 0.07 eV, the level (+1/0) at 1.34 eV, the level (0/−1) at 2.29 eV and the level (−1/−3) at 3.19 eV. In mid-gap the formation energy came out at 1.89 eV.", "Only the nearest neighbours are listed, so longer bonds may be left out. HSE06 often makes so wide a gap too narrow, by a few tenths of an eV or, in the widest, by over 2 eV, so levels may lie further from one edge or both than is given, and one just inside the true gap may be missed. The edges' error also passes into the formation energies of charged states, and of those with a shallow or localised carrier."]}, "run_times": {"this_property": ["Our DFT code, r²SCAN single point (56 atoms, 2×2×2 k-mesh): 31 s on 4 vCPUs (AMD EPYC).", "Our DFT code, HSE06 single point with band energies (56 atoms, 4 k-points, bands at 1 k-point): 3.6 min on 32 vCPUs (AMD EPYC).", "Our DFT code, r²SCAN single point with band energies (56 atoms, 3×3×3 k-mesh, bands at 4 k-points): 23 s on 16 vCPUs (AMD EPYC).", "Our DFT code, r²SCAN DFPT Γ-point phonons, permittivity and Born charges with their ground state (56 atoms, 2×2×2 k-mesh, further k-points of its own for the field's response): 3.5 min on 16 vCPUs (AMD EPYC).", "pydefect, finite-size charge corrections, 43 runs: 2 to 3 s each on 4 vCPUs, summing to 89 s.", "Its runs, timed or not, include those on the perfect crystal, and any on an element, but not those behind its hull of competing phases."]}}